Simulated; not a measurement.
{"formula": "Ag2HgSnS4", "space_group": "I-42m", "property": "surface energy and band edges", "of": {"face": "(1 0 1)", "terminations": ["half a plane of Hg, with S at 0.71 Å beneath it as cut", "half a plane of Hg, with S at 0.71 Å beneath it as cut"]}, "method": {"name": "r²SCAN+rVV10 on a slab, with HSE06 for the band edges that are marked so", "program": "dft", "known_error": "In our tests on ten faces, ionisation energies were on average 0.4 eV off in HSE06 and 0.8 in r²SCAN, and up to 1.1 and 1.7 too low (MgO), and seven faces' affinities 0.3 and 0.4 eV off on average, and up to 0.9 and 1.2; the surface energy is untested."}, "notes": ["The cut leaves half of one plane on each side, and a face that ends in a whole plane can have very different values.", "The cut breaks 5.3 Ag–S (2.53 Å) and 5.3 Hg–S (2.57 Å) bonds per nm², for the two new faces together.", "The slab's two sides end in the same planes, but their atoms may lie differently, so its energy and stress are their means, and any pair of numbers has one for each.", "The slab is bare and stoichiometric. A learned potential (PET-OMat) chose its cut and starting positions, from which r²SCAN+rVV10 relaxed it, with its middle held. A reconstruction may have been missed.", "The remaining notes are on the crystal's structure and ground state.", "The ground state's two gaps alone don't show whether spin–orbit coupling has inverted the bands.", "r²SCAN+rVV10 puts Cu's and Ag's filled d levels too high, so such a compound's gap is typically 0.6 to 1.1 eV too narrow, and can close."], "caution": "Some of these results are doubtful; see the notes after them.", "values": {"mean_surface_energy_J_per_m2": 0.44, "ionisation_energy_eV": [5.61, 5.67], "electron_affinity_eV": [5.34, 5.4], "ionisation_energy_hse06_eV": [6.03, 6.08], "electron_affinity_hse06_eV": [5.08, 5.13], "mean_tensile_surface_stress_averaged_over_directions_N_per_m": 0.1, "outer_atoms_move_out_from_slab_middle_A": [{"Hg": -1.15}, {"Hg": -1.13}]}, "structure": {"cell": {"a": 5.719, "c": 11.889}, "sites": [["Ag", "4d", 0, 0.5, 0.25], ["Hg", "2a", 0, 0, 0], ["Sn", "2b", 0, 0, 0.5], ["S", "8i", 0.2385, 0.2385, 0.3772]], "relaxed_in": "r²SCAN+rVV10", "starting_structure": "a calculated one from the Alexandria database", "slab": {"atoms": 64, "thickness_A": 20.6, "surface_cell": {"a": 7.19, "b": 10.82, "gamma": 104.1}}}, "ground_state": {"method": "r²SCAN+rVV10", "program": "dft", "energy_above_hull_meV_per_atom": 21, "magnetic_order": "none"}, "notes_on_the_results": {"notes": ["Relaxing moves Hg atoms by up to 1.3 Å, so the values are of a face that has rearranged, and may no longer end as it was cut.", "The values leave out spin–orbit coupling, which takes the crystal's gap from 0.27 to 0.24 eV, and can move both band edges. If it inverts the bands, the real face may have states that cross the gap."]}, "run_times": {"this_property": ["The learned potential PET-OMat, first guess at the structure, which DFT may not use (8 atoms): 9 s on 4 vCPUs (AMD EPYC).", "The learned potential PET-OMat, screening and relaxations of candidate slabs, 3 runs (at most 128 atoms): from 52 s (1 face) to 5.1 min (13 faces) on 16 vCPUs, summing to 7.2 min.", "r²SCAN+rVV10 relaxation in a fixed cell, 6 runs (cell with vacuum): from 16 s (24 atoms, 16 k-points, 4 steps) to 2.1 min (64 atoms, 12 k-points, 6 steps) on 16 vCPUs (AMD EPYC), summing to 6.0 min.", "r²SCAN+rVV10 single point, 11 runs: from 12 s (32 atoms, 25 k-points, cell with vacuum) to 3.8 min (64 atoms, 40 k-points, cell with vacuum) on 16 vCPUs, summing to 11 min.", "r²SCAN+rVV10 single point, 4 runs: from 13 s (8 atoms, 150 k-points) to 42 s (24 atoms, 9 k-points, cell with vacuum) on 4 vCPUs (AMD EPYC), summing to 88 s.", "r²SCAN+rVV10 single point with band energies, 3 runs (cell with vacuum): from 43 s (32 atoms, 25 k-points, bands at 28 k-points) to 2.2 min (64 atoms, 12 k-points, bands at 17 k-points) on 16 vCPUs (AMD EPYC), summing to 4.3 min.", "r²SCAN+rVV10 single point with band energies, 2 runs (8 atoms, bands at 1 k-point): 6 s (75 k-points) and 7 s (5×5×5 k-mesh) on 4 vCPUs (AMD EPYC).", "HSE06 single point with band energies, 2 runs (8 atoms, 75 k-points): 19 s (bands at 2 k-points) and 24 s (bands at 3 k-points) on 16 vCPUs (AMD EPYC).", "HSE06 single point, 4 runs: from 23 s (8 atoms, 75 k-points) to 42 min (48 atoms, 6 k-points, cell with vacuum) on 16 vCPUs (AMD EPYC), summing to 51 min.", "Together these used 21 vCPU-hours.", "These runs were for 3 cuts of its faces together."]}}